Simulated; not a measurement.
{"formula": "PdPt2Cu2", "space_group": "Cmmm", "property": "orbital make-up of the electronic states", "method": {"name": "r²SCAN, with Löwdin's projections of the states", "program": "our DFT code", "known_error": "In our tests on 61 crystals, our DFT code and VASP agreed within 0.05 eV on a centre and 1 point on a share nine times in ten, but another choice of orbitals often changes a share by 10 to 60% of itself, and typically moves a centre by 0.1 eV, or by 0.3 for an early metal's d and 0.7 for a metal's p."}, "notes": ["Our DFT code projects the states on free atoms' orbitals, made orthogonal by Löwdin's method, and our own script averages over energy, so counts and shares are approximate.", "A shell's centre is the mean energy of the middle 80% of its filled states, over all its element's atoms, and its marks are the means around their 10% and 90% points. Its count includes its share of the bonds, so a formally empty shell has one too.", "Energies are from the Fermi level, and states are counted down to −12 eV. A shell may have gaps between its marks, so its centre is a mean and needn't be a level. Weight in a distant band can pull a mark far out, and the centre too.", "Densities of states are of both spins, and are converged to about 5%, except beside narrow peaks and in dips. Those at the Fermi level are averaged over about 0.1 eV, so beside a steep edge they take in its tail.", "The rest of the states lies in shells that aren't named, such as most elements' outer s, or in no orbital, as between the atoms. Most metals' empty p shells aren't projected on, so their neighbours' counts and shares take in part of that weight.", "These states are calculated without spin–orbit coupling, which would split Pt 5d."], "values": {"filled_shells": {"Pd 4d": {"electrons_per_atom": 9.4, "centre_eV": -2.65, "lower_mark_eV": -4.7, "upper_mark_eV": -0.7}, "Pt 5d": {"electrons_per_atom": 9.0, "centre_eV": -3.12, "lower_mark_eV": -5.5, "upper_mark_eV": -0.6}, "Cu 3d": {"electrons_per_atom": 9.7, "centre_eV": -2.35, "lower_mark_eV": -4.2, "upper_mark_eV": -0.9}}, "states_at_the_fermi_level_per_eV_per_atom": 0.75, "mean_states_per_eV_per_atom_in_ranges_from_the_fermi_level": {"−1.5 to 0 eV": 1.7, "−0.3 to 0 eV": 1.03, "0 to 0.3 eV": 0.6, "0 to 1.5 eV": 0.37}, "shares_at_the_fermi_level_percent": {"Pt 5d": 51, "Cu 3d": 18, "Pd 4d": 16, "the rest": 16}, "states_at_the_fermi_level_per_eV_per_atom_of_its_element": {"Pd 4d": 0.58, "Pt 5d": 0.95, "Cu 3d": 0.33}}, "structure": {"cell": {"a": 2.716, "b": 18.957, "c": 2.725}, "sites": [["Pd", "2a", 0, 0, 0], ["Pt", "4i", 0, 0.1892, 0], ["Cu", "4j", 0, 0.4057, 0.5]], "relaxed_in": "r²SCAN", "starting_structure": "a calculated one from the Alexandria database"}, "ground_state": {"method": "r²SCAN", "program": "our DFT code", "energy_above_hull_meV_per_atom": 92, "magnetic_order": "none"}, "notes_on_the_results": {"notes": ["Within 1.5 eV of the Fermi level the density of states, per eV and atom and averaged over about 0.1 eV, is highest (2.45) at −1.40 eV. Within 1.5 eV of the Fermi level it is lowest (0.22) at the upper end of that range."]}, "run_times": {"this_property": ["Our DFT code, r²SCAN single point with density of states (5 atoms, 13×13×13 k-mesh, 24×24×24 k-mesh for the density of states): 41 s on 16 vCPUs (Intel Xeon)."]}}